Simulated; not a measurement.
{"material": "amorphous SiO₂/largely crystalline HfO₂ with an oxide layer of 50% Nd and 50% W", "family": "dipole layers between amorphous silica and largely crystalline hafnia", "design": {"dopant": "W", "codopant": "Nd", "share": 50}, "added_cations_1e14_per_cm2": {"Nd": 3.63, "W": 3.63}, "method": "Learned potentials made this structure. NEP89 quenched the two films, and PET-MAD relaxed them, and then, with every mass set to 25 u, melted the middle of the stack at 5000 K, held it at 3200 K for 4.5 ps, cooled it to 1400 K in 9 ps and then to 100 K, and relaxed it. r²SCAN in our DFT code at 500 eV (PAW, Γ point, dipole correction) then relaxed it for up to 12 steps, towards 0.12 eV/Å. Atoms tagged 0 stayed where the potentials put them, and those tagged 2 moved as one body. The undoped stacks' and crystalline oxides' values were calculated beforehand in our DFT code, with the same PAW files. A threshold shift is the vacuum step of a blank, which is the same stack with a layer of HfO₂, less this stack's. The learned potential is poor for open 4f shells, so it melted La in place of Nd, and only the DFT relaxation tells the two apart. There Nd is trivalent, with its 4f electrons held in the core, so their levels are left out of the gap.", "check_against_measurements": "This method missed its check: for six elements, differences between mean shifts were 0.32 V off, where 0.25 was allowed and predicting no change gives 0.44. That supports a large change's direction, and not its size. The other quantities are unchecked. No measured shift was compared for Nd. No measured shift was compared for W.", "limits": "There is no silicon channel, gate metal or fixed charge, and the layer was put at the interface by hand. The potentials have no explicit long-range electrostatics. PET-MAD's energies favour large dipoles more than r²SCAN's do, so it probably exaggerates differences between layers. The slab's free faces can set its gap. The melt's height is fixed by an assumed volume for each oxide, which the added thickness mostly repeats.", "note": "This is one small glass. Its step scatters from glass to glass by 0.6 to 1.2 V, depending on the layer, so only the mean of many is a prediction. A state's shares are as our DFT code divides it among the atoms, and another division would give other shares.", "caution": "Some of these results are doubtful; see the notes after them.", "zero_of_the_shifts": "The blank only adds HfO₂ to HfO₂, which should shift nothing, yet its vacuum step lies 0.26 ± 0.05 V from that of the stack with no layer, for an unknown cause. So the zero of these shifts is unsure by about that much, and those from the blank were mostly more negative than the measured ones.", "threshold_shift_of_all_cells_V": {"mean": -0.322, "standard_error": 0.081, "cells": 128, "mean_from_the_stack_with_no_layer": -0.058}, "r2SCAN": {"vacuum_step_hafnia_less_silica_eV": -2.413, "slab_gap_eV": 3.215, "highest_filled_state_shares": {"Si": 0.03, "O": 0.95, "Hf": 0.0, "Nd": 0.02, "W": 0.0}, "lowest_empty_state_shares": {"Si": 0.0, "O": 0.39, "Hf": 0.1, "Nd": 0.02, "W": 0.5}, "threshold_shift_V": 0.618, "largest_force_left_eV_per_angstrom": 0.111, "dopants": {"Nd": {"effective_coordination_number": 5.7, "oxygen_bond_angstrom": 2.355, "share_of_its_oxygens_on_Si": 0.3, "share_of_its_oxygens_on_Hf": 0.25}, "W": {"effective_coordination_number": 4.34, "oxygen_bond_angstrom": 1.814, "share_of_its_oxygens_on_Si": 0.06, "share_of_its_oxygens_on_Hf": 0.39}}, "Si_O_Si_bridges": 45, "oxygens_on_one_Si": 6, "O_O_bonds": 0}, "structure_from_the_learned_potentials": {"cell_angstrom": [10.5, 10.5, 30.0], "elements": "Si O O Si O O Si O O O O O O O O O O O Si Si O Si O O O O Si Si O O Si O O Si Si O Si O Si Si O O O O Si Si O O O O O O O Si Si O O O Si Si Si O O Si O O O Si O O O Si O O O O Hf O O O O Hf O O O O Hf O O O O O O Hf O Hf O O Hf O O O O Hf Hf Hf Hf Hf O Hf Hf Hf Hf O Hf Hf Hf O Hf O O O O Hf O Hf O O O O O O O O O O Hf O O Hf O Hf O O Nd O O W W O O O W O Nd O O O O O W Nd O Nd O O O O O O", "tags": "00100110100011011001000010011011101100100111100001101101110010010111010111121121111211222212122221221222112121112122112211122111221212221122211211111111111111111111111111", "positions_angstrom": [[9.808, 4.388, 5.988], [6.827, 3.411, 7.782], [9.7, 6.786, 12.018], [0.954, 9.727, 6.435], [6.502, 7.398, 5.439], [4.96, 6.868, 9.862], [2.97, 4.468, 9.148], [2.878, 5.903, 8.344], [9.779, 8.24, 9.782], [0.759, 0.532, 5.45], [5.803, 4.938, 5.991], [9.678, 7.114, 7.443], [6.601, 6.078, 11.925], [4.475, 1.428, 11.698], [9.866, 4.404, 7.603], [3.065, 8.411, 9.086], [10.079, 2.089, 12.31], [4.779, 7.23, 7.276], [6.358, 0.833, 6.423], [9.823, 3.472, 11.594], [8.28, 4.0, 5.594], [10.03, 7.358, 5.88], [0.396, 3.266, 5.495], [7.738, 0.859, 7.322], [6.396, 4.72, 9.864], [0.888, 8.255, 5.754], [6.811, 3.658, 6.185], [9.908, 9.784, 10.402], [3.083, 9.895, 11.293], [4.859, 0.7, 7.14], [0.047, 4.328, 9.025], [7.638, 7.235, 9.83], [5.976, 3.448, 12.281], [3.263, 0.778, 7.574], [5.856, 3.456, 9.046], [3.112, 4.502, 10.796], [3.914, 7.117, 8.62], [10.159, 9.804, 7.457], [5.978, 1.967, 11.583], [6.037, 6.415, 6.635], [4.265, 3.652, 8.601], [0.109, 5.812, 9.654], [6.161, 2.171, 9.962], [1.558, 3.753, 8.858], [6.398, 6.252, 10.275], [0.844, 1.93, 6.3], [7.196, 6.24, 7.793], [6.655, 10.052, 5.442], [10.175, 5.834, 5.313], [2.124, 2.081, 11.295], [8.503, 4.189, 12.178], [2.39, 1.992, 6.863], [0.983, 10.029, 10.03], [3.217, 0.96, 10.83], [7.415, 8.677, 5.837], [9.412, 9.758, 11.916], [9.661, 3.382, 9.98], [3.301, 0.961, 9.195], [9.21, 0.554, 7.969], [8.287, 7.394, 8.212], [2.184, 3.618, 11.814], [6.299, 2.237, 5.579], [8.869, 8.301, 5.192], [2.177, 8.947, 10.343], [10.222, 1.77, 7.5], [1.512, 7.634, 11.019], [6.984, 0.98, 12.307], [7.016, 4.612, 12.68], [7.6, 8.695, 7.479], [9.016, 0.328, 9.543], [2.43, 9.941, 7.103], [0.019, 7.034, 10.692], [7.693, 3.203, 19.795], [1.035, 8.118, 15.371], [6.211, 5.49, 20.996], [6.308, 9.029, 24.796], [6.238, 4.631, 19.049], [3.77, 7.463, 16.332], [2.809, 9.032, 24.798], [2.783, 2.675, 21.018], [9.814, 2.735, 21.036], [10.011, 9.519, 19.168], [9.016, 9.439, 14.592], [4.554, 6.626, 22.794], [1.267, 8.171, 18.891], [4.429, 8.242, 19.066], [4.552, 2.628, 24.37], [9.806, 6.59, 24.755], [1.056, 9.351, 22.985], [2.806, 3.777, 24.808], [9.317, 3.472, 17.656], [6.303, 1.336, 24.741], [2.797, 5.42, 21.155], [2.806, 10.466, 23.265], [1.048, 1.38, 22.785], [6.308, 10.467, 23.268], [4.552, 1.376, 22.785], [6.856, 0.935, 18.602], [9.807, 10.47, 23.271], [9.808, 9.034, 24.803], [4.318, 5.565, 19.049], [4.557, 9.349, 22.979], [8.056, 1.38, 22.789], [4.558, 7.882, 24.375], [1.011, 1.594, 20.656], [8.192, 1.431, 20.647], [1.053, 2.628, 24.375], [2.844, 4.128, 19.627], [6.301, 3.777, 24.798], [1.054, 6.844, 20.658], [8.065, 7.078, 20.628], [9.776, 4.149, 19.587], [8.059, 7.883, 24.376], [2.649, 4.091, 16.47], [6.304, 5.217, 23.274], [2.805, 5.218, 23.281], [4.533, 6.866, 20.66], [1.135, 5.488, 19.127], [1.057, 7.884, 24.38], [9.804, 1.338, 24.746], [4.796, 3.155, 19.561], [2.81, 0.194, 21.186], [4.334, 0.255, 19.158], [9.806, 5.22, 23.282], [8.059, 6.628, 22.793], [2.797, 9.415, 19.58], [9.914, 8.008, 20.668], [6.315, 0.44, 21.063], [8.057, 4.102, 22.988], [8.06, 9.351, 22.983], [2.77, 7.973, 21.01], [2.806, 6.589, 24.751], [6.223, 8.053, 20.797], [2.802, 1.335, 24.736], [1.055, 4.104, 22.993], [6.309, 6.587, 24.746], [6.097, 9.526, 19.243], [9.721, 9.452, 17.182], [4.551, 4.1, 22.983], [8.054, 2.631, 24.375], [9.803, 3.779, 24.807], [4.464, 1.521, 20.689], [9.813, 0.156, 21.101], [1.052, 6.631, 22.797], [8.776, 1.026, 13.644], [9.889, 6.819, 17.028], [8.838, 7.004, 14.79], [1.689, 3.597, 15.037], [9.83, 8.274, 15.777], [9.252, 1.123, 18.864], [6.28, 6.137, 17.235], [1.088, 3.077, 19.25], [5.535, 7.582, 16.415], [0.984, 2.038, 15.226], [8.057, 7.981, 12.828], [6.141, 9.082, 17.208], [6.124, 7.69, 14.788], [8.034, 8.868, 19.355], [7.082, 4.816, 14.25], [8.123, 5.69, 19.152], [7.98, 2.082, 17.661], [1.712, 6.462, 16.992], [8.152, 1.482, 16.045], [8.365, 5.141, 16.057], [6.742, 3.457, 17.385], [2.64, 3.7, 13.416], [0.717, 4.307, 11.851], [9.851, 5.516, 21.136], [0.389, 4.79, 15.155], [1.235, 0.202, 19.186]]}, "structure_after_r2SCAN": {"cell_angstrom": [10.5, 10.5, 30.0], "elements": "Si O O Si O O Si O O O O O O O O O O O Si Si O Si O O O O Si Si O O Si O O Si Si O Si O Si Si O O O O Si Si O O O O O O O Si Si O O O Si Si Si O O Si O O O Si O O O Si O O O O Hf O O O O Hf O O O O Hf O O O O O O Hf O Hf O O Hf O O O O Hf Hf Hf Hf Hf O Hf Hf Hf Hf O Hf Hf Hf O Hf O O O O Hf O Hf O O O O O O O O O O Hf O O Hf O Hf O O Nd O O W W O O O W O Nd O O O O O W Nd O Nd O O O O O O", "tags": "00100110100011011001000010011011101100100111100001101101110010010111010111121121111211222212122221221222112121112122112211122111221212221122211211111111111111111111111111", "positions_angstrom": [[9.808, 4.388, 5.988], [6.827, 3.411, 7.782], [9.738, 6.705, 11.994], [0.954, 9.727, 6.435], [6.502, 7.398, 5.439], [4.956, 6.863, 9.872], [2.973, 4.468, 9.146], [2.878, 5.903, 8.344], [9.8, 8.193, 9.761], [0.759, 0.532, 5.45], [5.803, 4.938, 5.991], [9.678, 7.114, 7.443], [6.647, 6.064, 11.928], [4.499, 1.396, 11.695], [9.866, 4.404, 7.603], [3.071, 8.415, 9.087], [10.159, 2.077, 12.355], [4.779, 7.23, 7.276], [6.358, 0.833, 6.423], [9.869, 3.436, 11.602], [8.28, 4.0, 5.594], [10.03, 7.358, 5.88], [0.396, 3.266, 5.495], [7.738, 0.859, 7.322], [6.399, 4.727, 9.858], [0.888, 8.255, 5.754], [6.811, 3.658, 6.185], [9.892, 9.736, 10.363], [3.077, 9.889, 11.297], [4.859, 0.7, 7.14], [0.072, 4.297, 9.011], [7.632, 7.244, 9.835], [5.953, 3.471, 12.292], [3.263, 0.778, 7.574], [5.856, 3.465, 9.042], [3.113, 4.508, 10.795], [3.914, 7.117, 8.62], [10.159, 9.804, 7.457], [5.978, 1.996, 11.582], [6.037, 6.415, 6.635], [4.265, 3.652, 8.601], [0.158, 5.777, 9.643], [6.162, 2.188, 9.967], [1.581, 3.729, 8.832], [6.401, 6.252, 10.279], [0.844, 1.93, 6.3], [7.196, 6.24, 7.793], [6.655, 10.052, 5.442], [10.175, 5.834, 5.313], [2.156, 2.082, 11.297], [8.501, 4.113, 12.115], [2.39, 1.992, 6.863], [0.968, 10.01, 10.045], [3.234, 0.949, 10.828], [7.415, 8.677, 5.837], [9.342, 9.689, 11.862], [9.731, 3.334, 9.987], [3.306, 0.947, 9.196], [9.21, 0.554, 7.969], [8.287, 7.394, 8.212], [2.217, 3.612, 11.83], [6.299, 2.237, 5.579], [8.869, 8.301, 5.192], [2.178, 8.94, 10.343], [10.222, 1.77, 7.5], [1.526, 7.623, 11.02], [6.991, 1.013, 12.298], [7.056, 4.585, 12.679], [7.6, 8.695, 7.479], [9.003, 0.3, 9.536], [2.43, 9.941, 7.103], [0.051, 6.995, 10.676], [7.916, 3.098, 19.593], [1.159, 8.04, 15.186], [6.447, 5.395, 20.816], [6.538, 8.942, 24.593], [6.452, 4.534, 18.863], [3.924, 7.321, 16.231], [3.04, 8.945, 24.595], [3.012, 2.583, 20.762], [10.037, 2.647, 20.854], [10.231, 9.433, 18.963], [9.102, 9.355, 14.469], [4.785, 6.54, 22.59], [1.507, 8.071, 18.676], [4.659, 8.151, 18.89], [4.783, 2.542, 24.166], [10.036, 6.504, 24.551], [1.287, 9.264, 22.781], [3.036, 3.69, 24.604], [9.536, 3.388, 17.469], [6.534, 1.249, 24.537], [3.017, 5.314, 20.933], [3.037, 10.379, 23.061], [1.279, 1.294, 22.582], [6.539, 10.38, 23.064], [4.782, 1.289, 22.581], [7.075, 0.831, 18.355], [10.038, 10.384, 23.067], [10.038, 8.947, 24.599], [4.565, 5.481, 18.863], [4.788, 9.262, 22.775], [8.287, 1.293, 22.585], [4.788, 7.796, 24.171], [1.234, 1.51, 20.452], [8.422, 1.341, 20.454], [1.284, 2.542, 24.171], [3.066, 4.035, 19.368], [6.531, 3.69, 24.594], [1.282, 6.749, 20.448], [8.293, 6.988, 20.418], [9.999, 4.046, 19.4], [8.289, 7.796, 24.172], [2.844, 4.124, 16.529], [6.535, 5.13, 23.07], [3.035, 5.131, 23.077], [4.76, 6.773, 20.46], [1.342, 5.399, 18.917], [1.287, 7.798, 24.176], [10.035, 1.251, 24.542], [5.036, 3.064, 19.366], [3.052, 0.104, 20.987], [4.56, 0.166, 18.954], [10.037, 5.134, 23.078], [8.29, 6.542, 22.589], [3.027, 9.322, 19.38], [10.146, 7.914, 20.454], [6.544, 0.353, 20.856], [8.287, 4.016, 22.784], [8.291, 9.265, 22.779], [2.99, 7.885, 20.815], [3.037, 6.503, 24.548], [6.454, 7.952, 20.591], [3.033, 1.248, 24.532], [1.286, 4.017, 22.789], [6.54, 6.5, 24.542], [6.325, 9.426, 19.011], [9.92, 9.452, 17.001], [4.782, 4.013, 22.779], [8.285, 2.544, 24.171], [10.034, 3.693, 24.604], [4.695, 1.427, 20.475], [10.038, 0.066, 20.907], [1.283, 6.545, 22.594], [8.799, 0.898, 13.498], [10.025, 6.821, 16.944], [8.911, 6.944, 14.735], [1.878, 3.577, 15.095], [9.964, 8.221, 15.634], [9.474, 1.05, 18.682], [6.508, 6.074, 16.998], [1.29, 2.983, 19.052], [5.686, 7.485, 16.193], [1.184, 2.034, 15.347], [8.099, 7.883, 12.786], [6.318, 8.976, 16.99], [6.176, 7.651, 14.534], [8.257, 8.784, 19.163], [7.208, 4.783, 14.243], [8.329, 5.595, 18.942], [8.194, 2.005, 17.463], [1.83, 6.43, 16.829], [8.372, 1.424, 15.838], [8.544, 5.109, 16.011], [6.97, 3.392, 17.188], [2.726, 3.67, 13.424], [0.748, 4.291, 11.894], [10.076, 5.43, 20.934], [0.579, 4.789, 15.203], [1.456, 0.104, 19.011]]}, "notes_on_the_results": {"known_limit": "Where our DFT code holds a lanthanide's 4f shell in the core, it uses pslibrary's PAW files with an added f projector. That projector was set by agreement with VASP, so a repeat in VASP isn't wholly independent. "}, "run_times": ["melt and quench of 2 cells with the learned potential PET-MAD, 64 runs (170 atoms): 2,180 to 5,684 s each on 4 vCPUs (AMD EPYC, Intel Xeon).", "r²SCAN relaxation in our DFT code, 128 runs (170 atoms): 143 to 1,262 s each on 16 vCPUs (AMD EPYC, Intel Xeon).", "HSE06 single point in our DFT code, 4 runs (170 atoms): 430 to 771 s each on 16 vCPUs (AMD EPYC, Intel Xeon)."]}